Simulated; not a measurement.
{"formula": "ScTiMo2C3", "space_group": "Cm", "property": "orbital make-up of the electronic states", "method": {"name": "r²SCAN, with Löwdin's projections of the states", "program": "our DFT code", "known_error": "In our tests on 61 crystals, our DFT code and VASP agreed within 0.05 eV on a centre and 1 point on a share nine times in ten, but another choice of orbitals often changes a share by 10 to 60% of itself, and typically moves a centre by 0.1 eV, or by 0.3 for an early metal's d and 0.7 for a metal's p."}, "notes": ["Our DFT code projects the states on free atoms' orbitals, made orthogonal by Löwdin's method, and our own script averages over energy, so counts and shares are approximate.", "A shell's centre is the mean energy of the middle 80% of its filled states, over all its element's atoms, and its marks are the means around their 10% and 90% points. Its count includes its share of the bonds, so a formally empty shell has one too.", "Energies are from the Fermi level, and states are counted down to −17 eV. A shell may have gaps between its marks, so its centre is a mean and needn't be a level. Weight in a distant band can pull a mark far out, and the centre too.", "Densities of states are of both spins, and are converged to about 5%, except beside narrow peaks and in dips. Those at the Fermi level are averaged over about 0.1 eV, so beside a steep edge they take in its tail.", "The rest of the states lies in shells that aren't named, such as most elements' outer s, or in no orbital, as between the atoms. Most metals' empty p shells aren't projected on, so their neighbours' counts and shares take in part of that weight.", "The d shell of Sc is wide enough to take in part of the neighbours' states, so its weight in the filled states and at the Fermi level can be too high."], "structure": {"cell": {"a": 11.131, "b": 3.173, "c": 5.341, "beta": 115.27}, "sites": [["Sc", "2a", 0, 0, 0], ["Ti", "2a", 0.2514, 0, 0.5958], ["Mo", "2a", 0.4825, 0, 0.4576], ["Mo", "2a", 0.7576, 0, 0.1252], ["C", "2a", 0.3493, 0, 0.0271], ["C", "2a", 0.628, 0, 0.3187], ["C", "2a", 0.8862, 0, 0.5492]], "relaxed_in": "r²SCAN", "starting_structure": "a calculated one from the Open Quantum Materials Database"}, "values": {"filled_shells": {"Sc 3d": {"electrons_per_atom": 1.9, "centre_eV": -2.98, "lower_mark_eV": null, "upper_mark_eV": -0.6}, "Ti 3d": {"electrons_per_atom": 2.8, "centre_eV": -2.72, "lower_mark_eV": null, "upper_mark_eV": -0.5}, "Mo 4d": {"electrons_per_atom": 5.0, "centre_eV": -3.51, "lower_mark_eV": null, "upper_mark_eV": -0.7}, "C 2p": {"electrons_per_atom": 3.2, "centre_eV": -4.12, "lower_mark_eV": -5.8, "upper_mark_eV": -1.9}}, "states_at_the_fermi_level_per_eV_per_atom": 0.36, "mean_states_per_eV_per_atom_in_ranges_from_the_fermi_level": {"−1.5 to 0 eV": 0.44, "−0.3 to 0 eV": 0.42, "0 to 0.3 eV": 0.33, "0 to 1.5 eV": 0.47}, "shares_at_the_fermi_level_percent": {"Mo 4d": 46, "Ti 3d": 23, "C 2p": 15, "Sc 3d": 11, "the rest": 5}, "states_at_the_fermi_level_per_eV_per_atom_of_its_element": {"Sc 3d": 0.28, "Ti 3d": 0.58, "Mo 4d": 0.59, "C 2p": 0.12}}, "ground_state": {"method": "r²SCAN", "program": "our DFT code", "energy_above_hull_meV_per_atom": 117, "magnetic_order": "none"}, "notes_on_the_results": {"notes": ["Part of Sc 3d lies far down, among the s bands, which pull its lower mark down to −8.7 eV, so that isn't given as a value.", "Part of Ti 3d lies far down, among the s bands, which pull its lower mark down to −7.4 eV, so that isn't given as a value.", "Part of Mo 4d lies far down, among the s bands, which pull its lower mark down to −8.2 eV, so that isn't given as a value.", "Within 1.5 eV of the Fermi level the density of states, per eV and atom and averaged over about 0.1 eV, is highest (0.69) at the upper end of that range. Within 1.5 eV of the Fermi level it is lowest (0.31) at −0.60 eV."]}, "run_times": {"this_property": ["Our DFT code, r²SCAN single point with density of states (7 atoms, 1,152 k-points, 6,776-point k-mesh for the density of states): 45 s on 16 vCPUs (AMD EPYC)."]}}